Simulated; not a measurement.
{"formula": "CoFeCm2O6", "space_group": "P2_1/c", "property": "Bader charges", "method": {"name": "r²SCAN+U (U = 2.3 eV on Co and 2.5 eV on Fe), with Bader's analysis of the density", "program": "our DFT code", "known_error": "In our tests on over 100 crystals, our DFT code's and VASP's mean charges of an element differed by 0.01 e in the median, and by about 0.3 e at most, in perchlorates, where our DFT code's match a calculation with all the electrons."}, "notes": ["A Bader charge is not an oxidation state: in a salt it's usually smaller, and in an alloy it also counts how the atoms share the space.", "Our own script averages the atoms' charges, and gives any maximum of the density on a bond between two like atoms of a non-metal or metalloid to those atoms.", "The values leave out spin–orbit coupling.", "The remaining notes are on the crystal's structure and ground state.", "Nearly all the compounds of Cm from which the hull is built are copies of like elements' compounds, so a missing competing phase is likelier than usual.", "In our tests on oxides, the gap in r²SCAN with a U missed measured ones by 0.5 eV on average, and was about as often too wide as too narrow.", "With spin–orbit coupling a gap in r²SCAN+U is usually too narrow, so it needn't be nearer the real one than the gap without.", "r²SCAN+U can choose the wrong magnetic order, or give one to a crystal that really has none."], "values": {"mean_charges_e": {"Co": 1.53, "Fe": 1.88, "Cm": 2.13, "O": -1.28}, "mean_basin_volumes_Å3": {"Co": 7.2, "Fe": 7.2, "Cm": 15.9, "O": 11.1}}, "structure": {"cell": {"a": 5.365, "b": 5.517, "c": 9.329, "beta": 124.92}, "sites": [["Co", "2a", 0, 0, 0], ["Fe", "2d", 0.5, 0, 0.5], ["Cm", "4e", 0.2371, 0.0539, 0.7498], ["O", "4e", 0.1558, 0.2114, 0.4546], ["O", "4e", 0.2441, 0.7034, 0.4549], ["O", "4e", 0.331, 0.0203, 0.2456]], "relaxed_in": "r²SCAN+U (U = 2.3 eV on Co and 2.5 eV on Fe)", "starting_structure": "a guess, made by putting other elements into another crystal's structure, with its cell estimated from like compounds, by learned potentials and a fit to DFT's volumes"}, "ground_state": {"method": "r²SCAN+U", "program": "our DFT code", "energy_above_hull_meV_per_atom": 5, "magnetic_order": "ferrimagnetic"}, "run_times": {"this_property": ["Our DFT code, r²SCAN+U single point with Bader charges (20 atoms, 200 k-points, spin-polarised): 2.3 min on 16 vCPUs (Intel Xeon)."]}}